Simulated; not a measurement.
{"formula": "LiAcPH", "space_group": "P4/nmm", "property": "relaxed structure and formation energy", "method": {"name": "r²SCAN", "program": "dft", "known_error": "On compounds other than oxides and halides in our tests, it missed measured formation enthalpies by 0.06 eV per atom and volumes by 1.6% on average."}, "notes": ["A learned potential took the relaxation's first steps, and DFT finished it. No distortion of lower symmetry was looked for, except any that an order of spins or orbitals brings, so the crystal may be unstable against one.", "The values with spin–orbit coupling rest on a further run, with no atom moved. All the others leave it out.", "The hull is built from a list of measured and predicted phases of these elements, in the same method. Most of those were relaxed by a learned potential and then loosely by DFT, which in a few left the potential's cell as it was.", "The formation energy leaves out zero-point energy, which matters with so much hydrogen.", "The formation energy is relative to bcc Li, fcc Ac, black P (measured enthalpies usually start from red P or else from white P, which lies higher) and H₂ molecules.", "Our list of phases has no other structure of this formula, so none was compared.", "Actinium has no stable isotope, so this crystal is radioactive."], "structure": {"origin_choice": 2, "cell": {"a": 4.142, "c": 8.643}, "sites": [["Li", "2a", 0.75, 0.25, 0], ["Ac", "2c", 0.25, 0.25, 0.3208], ["P", "2c", 0.25, 0.25, 0.8209], ["H", "2b", 0.75, 0.25, 0.5]], "relaxed_in": "r²SCAN", "before_relaxation": {"source": "a calculated one from the Alexandria database", "space_group": "P4/nmm", "origin_choice": 2, "cell": {"a": 4.141, "c": 8.566}, "sites": [["Li", "2a", 0.75, 0.25, 0], ["Ac", "2c", 0.25, 0.25, 0.3215], ["P", "2c", 0.25, 0.25, 0.8194], ["H", "2b", 0.75, 0.25, 0.5]]}}, "values": {"formation_energy_eV_per_atom": -1.112, "energy_above_hull_meV_per_atom": 0, "cohesive_energy_eV_per_atom": 3.82, "band_gap_eV": 1.02, "gap_is_direct": false, "least_direct_gap_eV": 1.09, "density_g_per_cm3": 5.96, "volume_Å3_per_atom": 18.53, "magnetic_order": "none", "formation_energy_with_spin_orbit_eV_per_atom": -1.112, "band_gap_with_spin_orbit_eV": 1.03, "least_direct_gap_with_spin_orbit_eV": 1.03, "dimensions_of_bonding": 3, "is_polar": false, "nearest_neighbours_Å": {"Ac–H": 2.59, "Li–P": 2.59}, "neighbours": {"Li": "4 P at 2.59 Å [LiP₄ tetrahedron]", "Ac": "4 H at 2.59 Å and 4 P at 3.17 Å", "P": "4 Li at 2.59 Å and 4 Ac at 3.17 Å", "H": "4 Ac at 2.59 Å"}, "shortest_distances_of_other_pairs_Å": {"Li–Li": 2.93, "Li–Ac": 3.46}, "lowest_mixture_of_other_formulas": [{"formula": "AcP", "space_group": "Fm-3m", "share_of_atoms": 0.5, "formation_energy_eV_per_atom": -1.75, "structure_is_by_analogy": true}, {"formula": "LiH", "space_group": "Fm-3m", "share_of_atoms": 0.5, "formation_energy_eV_per_atom": -0.468, "structure_is_from": "the Materials Project"}], "energy_above_that_mixture_meV_per_atom": -3}, "notes_on_the_results": {"notes": ["Through its 4 P, Li shares edges with 4 Li and 4 Ac, and corners with 4 Li (Li–P–Li 106°) and 8 Ac. Through its 4 P and 4 H, Ac shares faces with 4 Ac, edges with 4 Li and 4 Ac, and corners with 8 Li and 4 Ac.", "No moments survive from a start with parallel spins.", "The band gap is indirect, from Z to Γ. The least direct gap lies at Z.", "At its size, the gap in r²SCAN is typically 20 to 40% too narrow, by our tests, and can be under half the real one."]}, "run_times": {"relaxation_and_ground_state": ["The learned potential PET-MAD, first guess at the structure, which DFT may not use (8 atoms): 11 s on 4 vCPUs (AMD EPYC).", "r²SCAN single point, 3 runs (8 atoms): from 5 s (75 k-points) to 17 s (64 k-points, spin-polarised) on 4 vCPUs (Intel Xeon), summing to 36 s.", "r²SCAN relaxation (8 atoms, 128 k-points, 6 steps): 36 s on 4 vCPUs (Intel Xeon).", "r²SCAN single point with band energies, 2 runs (8 atoms, 64 k-points): 8 s (bands at 13 k-points) and 13 s (bands at 64 k-points) on 4 vCPUs (Intel Xeon).", "r²SCAN+SOC single point with band energies (8 atoms, 75 k-points, bands at 12 k-points): 47 s on 4 vCPUs (Intel Xeon).", "Together these used 10 vCPU-minutes."]}}